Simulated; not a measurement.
{"material": "amorphous Pr₀.₉Hf₀.₁O₁.₅₅ on InGaAs₂", "family": "amorphous insulators on silicon, germanium and other cubic channels", "design": {"channel": "InGaAs2", "host": "Pr", "guest": "Hf", "share": 0.1, "nitrogen": 0}, "what": "one periodic stack of amorphous Pr₀.₉Hf₀.₁O₁.₅₅ and InGaAs₂(001), with two interfaces", "formula": "Ga24Hf5In24Pr46As40O91", "method": "A stack is periodic, with two abrupt interfaces on InGaAs₂(001), and has no native oxide, interlayer, hydrogen or fixed charge. Both of the channel's faces end in Ga and In. The insulator has just enough extra anions to take the electrons of the faces' cut bonds. The channel is an unstrained, ordered cell of eight atoms, and not a random alloy. The insulator was melted and quenched between the faces by the learned potential PET-MAD, with every mass set to 25 u, under restraints that keep the channel whole, its back bonds free of anions, the anions apart and the film unpolarised. Then r²SCAN relaxed it for up to about eight steps at one k-point, with the channel's inner planes held, and lined up the two sides by the potentials at their atoms. The insulator's edges are medians over 6 cells of the glass alone, which PET-MAD quenched and r²SCAN relaxed. They are from PBE0 with 1/ε∞ of exact exchange, in one snapshot of PET-MAD's zero-point and 300 K vibrations. The channel's edges are HSE06's at r²SCAN's lattice, with the valence edge raised as spin–orbit coupling raises r²SCAN's. The code is our DFT code, but for the channel's lattice and spin–orbit shift and the glass's ε∞, which are VASP's.", "check_against_measurements": {"summary": "This method failed its check, against internal photoemission from one group on 12 channels and photoemission from seven groups on silicon. Between channels, a change in the insulator's conduction edge over the channel's valence edge was 0.68 eV off (root mean square), where 0.5 was allowed and predicting no change gives 0.70. A change of insulator was 0.69 eV off for electrons, against 0.64, and 0.87 for holes, against 0.92. Without silica, both were about twice as far off as predicting no change. Against internal photoemission, the conduction edges of insulators other than silica lay 0.5 eV too low on silicon, on average, and 0.5 eV too high on germanium. Barriers for holes were 0.7 eV too high on average, and Al₂O₃'s and HfO₂'s on silicon 0.9 to 2.3 eV too high. Nine of the alloy channels weren't compared, SiGe among them. The channel's gap, which the barrier for electrons subtracts, is unchecked, as are the density, the permittivity and the bonds.", "properties": {}}, "known_limit": "Where our DFT code holds a lanthanide's 4f shell in the core, it uses pslibrary's PAW files with an added f projector. That projector was set by agreement with VASP, so a repeat in VASP isn't wholly independent.", "caveats": ["The potential feels no long-range field, and it sets where the ions near the interface end up, and so the interface's dipole. Melting eight pairs again in r²SCAN moved their mean barriers by up to 0.7 eV, and the standard errors leave that out.", "A stack has a gap if r²SCAN gives it over 0.3 eV at its one k-point. The others are averaged in, and the mean is unsound if they are the majority.", "The learned potential treated Pr as La. DFT has Pr with its 4f shell in the core, so the edges leave out any 4f levels.", "By our own rule, a cell is partly crystallised if its cations' strongest Bragg peak is over half a perfect crystal's. Glassy ones have 0.15 to 0.4 of it, and some lie between.", "The hybrid's gaps of these glasses can miss those of real films by about 2 eV either way. Silica's is 9.9 eV against a measured 8.9 (Afanas'ev and Stesmans, 2000)."], "this_stack": {"electron_barrier_ev": 2.711, "hole_barrier_ev": 1.613, "r2scan_gap_at_one_k_point_ev": 1.471}, "mean_of_all_stacks": {"electron_barrier_ev": 2.492, "hole_barrier_ev": 1.83, "percent_with_a_gap": 100.0}, "partly_crystallised": false, "strongest_bragg_peak_of_the_cations": 0.232, "mean_atom_of_the_channel_faces": {"bonds_to_insulator_anions": 2.125, "bonds_to_insulator_cations": 0.0, "bonds_along_the_face": 0.0, "share_with_under_four_bonds": 0.0}, "largest_force_left_ev_angstrom": 0.179, "quench_ps": 13.8, "structure_from_learned_potential": {"lattice_angstrom": [[11.782, 0.0, 0.0], [0.0, 11.782, 0.0], [0.0, 0.0, 34.326]], "sites_fractional": [["Ga", 0.9856, 0.9945, 0.4233], ["In", 0.2786, 0.269, 0.4279], ["Ga", 0.0457, 0.5048, 0.4359], ["In", 0.2155, 0.7433, 0.4327], ["Ga", 0.527, 0.0203, 0.4231], ["In", 0.7315, 0.2488, 0.4198], ["Ga", 0.4657, 0.5049, 0.427], ["In", 0.7838, 0.7551, 0.4382], ["As", 0.1203, 0.3696, 0.3873], ["As", 0.3885, 0.1255, 0.3848], ["As", 0.1107, 0.875, 0.3848], ["As", 0.3714, 0.644, 0.3865], ["As", 0.5982, 0.3876, 0.3851], ["As", 0.8835, 0.1318, 0.3834], ["As", 0.6246, 0.8591, 0.3906], ["As", 0.8979, 0.6143, 0.3935], ["Ga", 0.0014, 0.2515, 0.3419], ["In", 0.2496, 0.9991, 0.3428], ["Ga", 0.9969, 0.7447, 0.3438], ["In", 0.2498, 0.5021, 0.3433], ["Ga", 0.5001, 0.253, 0.3415], ["In", 0.7478, 0.9953, 0.3439], ["Ga", 0.5019, 0.7511, 0.3432], ["In", 0.7525, 0.503, 0.3453], ["As", 0.1151, 0.125, 0.3003], ["As", 0.385, 0.375, 0.3003], ["As", 0.1151, 0.625, 0.3003], ["As", 0.385, 0.875, 0.3003], ["As", 0.6151, 0.125, 0.3003], ["As", 0.885, 0.375, 0.3003], ["As", 0.6151, 0.625, 0.3003], ["As", 0.885, 0.875, 0.3003], ["Ga", 0.0, 0.0, 0.2574], ["In", 0.25, 0.25, 0.2574], ["Ga", 0.0, 0.5, 0.2574], ["In", 0.25, 0.75, 0.2574], ["Ga", 0.5, 0.0, 0.2574], ["In", 0.75, 0.25, 0.2574], ["Ga", 0.5, 0.5, 0.2574], ["In", 0.75, 0.75, 0.2574], ["As", 0.1151, 0.375, 0.2145], ["As", 0.385, 0.125, 0.2145], ["As", 0.1151, 0.875, 0.2145], ["As", 0.385, 0.625, 0.2145], ["As", 0.6151, 0.375, 0.2145], ["As", 0.885, 0.125, 0.2145], ["As", 0.6151, 0.875, 0.2145], ["As", 0.885, 0.625, 0.2145], ["Ga", 0.0, 0.25, 0.1716], ["In", 0.25, 0.0, 0.1716], ["Ga", 0.0, 0.75, 0.1716], ["In", 0.25, 0.5, 0.1716], ["Ga", 0.5, 0.25, 0.1716], ["In", 0.75, 0.0, 0.1716], ["Ga", 0.5, 0.75, 0.1716], ["In", 0.75, 0.5, 0.1716], ["As", 0.1151, 0.125, 0.1287], ["As", 0.385, 0.375, 0.1287], ["As", 0.1151, 0.625, 0.1287], ["As", 0.385, 0.875, 0.1287], ["As", 0.6151, 0.125, 0.1287], ["As", 0.885, 0.375, 0.1287], ["As", 0.6151, 0.625, 0.1287], ["As", 0.885, 0.875, 0.1287], ["Ga", 0.0074, 0.9931, 0.0875], ["In", 0.2533, 0.2463, 0.0842], ["Ga", 0.0032, 0.5005, 0.0842], ["In", 0.2507, 0.7503, 0.0851], ["Ga", 0.4985, 0.9988, 0.0831], ["In", 0.7551, 0.2431, 0.0873], ["Ga", 0.4997, 0.502, 0.088], ["In", 0.7554, 0.745, 0.0833], ["As", 0.119, 0.3745, 0.0389], ["As", 0.3824, 0.1243, 0.0358], ["As", 0.1333, 0.8947, 0.0418], ["As", 0.3914, 0.6186, 0.0418], ["As", 0.6173, 0.3725, 0.0482], ["As", 0.8924, 0.1187, 0.0458], ["As", 0.6274, 0.8822, 0.0379], ["As", 0.8882, 0.6141, 0.0378], ["Ga", 0.989, 0.2494, 0.0011], ["In", 0.2202, 0.0818, 0.9825], ["Ga", 0.0051, 0.7721, 0.006], ["In", 0.2782, 0.4674, 0.9955], ["Ga", 0.5093, 0.2626, 0.0015], ["In", 0.7822, 0.997, 0.9953], ["Ga", 0.5425, 0.7241, 0.0022], ["In", 0.7532, 0.4558, 0.9971], ["Pr", 0.2151, 0.6218, 0.7778], ["Pr", 0.2817, 0.986, 0.8861], ["O", 0.1576, 0.7981, 0.7537], ["O", 0.4075, 0.7146, 0.8104], ["Pr", 0.486, 0.7741, 0.8706], ["Pr", 0.2247, 0.7735, 0.5516], ["O", 0.0999, 0.6194, 0.8296], ["O", 0.0527, 0.0282, 0.677], ["O", 0.2826, 0.8152, 0.4842], ["Pr", 0.6653, 0.8381, 0.6892], ["O", 0.2141, 0.2826, 0.7465], ["Pr", 0.0118, 0.835, 0.7013], ["O", 0.8382, 0.0953, 0.5169], ["O", 0.0666, 0.4983, 0.7513], ["O", 0.0808, 0.0796, 0.8737], ["O", 0.6996, 0.4214, 0.9368], ["Pr", 0.4185, 0.3514, 0.8108], ["Pr", 0.238, 0.4296, 0.5071], ["Pr", 0.6345, 0.0891, 0.5111], ["O", 0.1449, 0.98, 0.5419], ["O", 0.1811, 0.9438, 0.946], ["O", 0.6161, 0.2676, 0.6202], ["O", 0.1074, 0.2957, 0.8206], ["Pr", 0.125, 0.6471, 0.8984], ["Pr", 0.6807, 0.4574, 0.8646], ["O", 0.8887, 0.893, 0.4484], ["Pr", 0.8582, 0.6167, 0.7547], ["Pr", 0.8028, 0.6894, 0.9461], ["O", 0.5369, 0.5805, 0.4665], ["O", 0.2917, 0.7827, 0.8983], ["O", 0.314, 0.0213, 0.7131], ["O", 0.9041, 0.3414, 0.7936], ["O", 0.4676, 0.9734, 0.4703], ["Pr", 0.6447, 0.4126, 0.6618], ["Pr", 0.6426, 0.4281, 0.5037], ["O", 0.7817, 0.8452, 0.9103], ["O", 0.0738, 0.1729, 0.9643], ["O", 0.784, 0.1316, 0.7665], ["O", 0.955, 0.6501, 0.6947], ["O", 0.7933, 0.456, 0.7175], ["O", 0.8068, 0.5614, 0.8205], ["Pr", 0.9539, 0.9343, 0.5125], ["Pr", 0.0679, 0.8875, 0.8104], ["Pr", 0.7245, 0.3253, 0.7633], ["Pr", 0.1516, 0.2579, 0.8977], ["O", 0.2295, 0.1123, 0.6234], ["O", 0.6337, 0.1184, 0.4423], ["O", 0.4172, 0.3649, 0.9714], ["O", 0.2247, 0.2366, 0.4854], ["Hf", 0.9524, 0.7936, 0.6042], ["O", 0.3231, 0.2122, 0.8559], ["O", 0.9972, 0.2536, 0.556], ["Pr", 0.3701, 0.8758, 0.7594], ["Pr", 0.6797, 0.0008, 0.8856], ["O", 0.3773, 0.2493, 0.6739], ["O", 0.8797, 0.2969, 0.8861], ["O", 0.5591, 0.9371, 0.741], ["Pr", 0.4794, 0.773, 0.4787], ["Pr", 0.9207, 0.5928, 0.5243], ["O", 0.6226, 0.6296, 0.8893], ["O", 0.3663, 0.487, 0.7631], ["O", 0.4604, 0.0203, 0.6318], ["Pr", 0.9731, 0.4604, 0.8491], ["O", 0.0987, 0.8096, 0.6326], ["O", 0.6875, 0.0385, 0.677], ["O", 0.6046, 0.208, 0.9628], ["O", 0.8521, 0.6669, 0.584], ["O", 0.4426, 0.1942, 0.7744], ["Pr", 0.968, 0.4582, 0.676], ["Pr", 0.3268, 0.4257, 0.6949], ["O", 0.8926, 0.8584, 0.98], ["O", 0.0292, 0.4377, 0.4855], ["O", 0.4891, 0.4111, 0.8808], ["O", 0.6446, 0.8452, 0.8358], ["Pr", 0.7972, 0.2966, 0.5824], ["O", 0.4251, 0.0521, 0.5505], ["O", 0.8648, 0.3178, 0.9778], ["Pr", 0.4259, 0.2039, 0.6068], ["O", 0.6309, 0.2631, 0.5367], ["O", 0.8762, 0.1494, 0.6261], ["O", 0.6078, 0.2958, 0.7112], ["O", 0.0549, 0.0716, 0.7835], ["O", 0.9209, 0.9433, 0.5802], ["O", 0.0201, 0.8238, 0.8742], ["O", 0.6609, 0.2112, 0.8844], ["Pr", 0.2682, 0.9379, 0.6519], ["O", 0.798, 0.4592, 0.5399], ["O", 0.8351, 0.9937, 0.8418], ["Pr", 0.5256, 0.6214, 0.7681], ["Pr", 0.4962, 0.5359, 0.9378], ["Pr", 0.2435, 0.141, 0.7964], ["Hf", 0.4133, 0.5073, 0.5828], ["Pr", 0.8687, 0.1052, 0.7008], ["O", 0.152, 0.6006, 0.459], ["O", 0.4076, 0.7131, 0.7266], ["O", 0.0295, 0.7536, 0.5468], ["O", 0.2646, 0.9514, 0.8167], ["O", 0.79, 0.326, 0.4689], ["O", 0.1158, 0.4456, 0.8945], ["O", 0.6875, 0.7039, 0.739], ["O", 0.9901, 0.2723, 0.7141], ["Pr", 0.1757, 0.1861, 0.6881], ["Pr", 0.6661, 0.712, 0.5683], ["O", 0.1602, 0.3889, 0.6675], ["O", 0.5623, 0.5419, 0.5611], ["O", 0.4381, 0.4823, 0.6391], ["O", 0.8402, 0.8455, 0.6445], ["O", 0.3677, 0.3642, 0.5596], ["Pr", 0.9617, 0.2392, 0.4911], ["Pr", 0.9289, 0.1582, 0.8276], ["O", 0.6438, 0.6138, 0.9826], ["O", 0.0548, 0.0561, 0.4667], ["O", 0.3366, 0.8398, 0.6], ["O", 0.8227, 0.4158, 0.6333], ["Pr", 0.2781, 0.775, 0.9672], ["Hf", 0.7682, 0.2547, 0.9299], ["Pr", 0.7466, 0.0058, 0.6141], ["O", 0.8073, 0.0817, 0.94], ["O", 0.6452, 0.945, 0.5582], ["Pr", 0.4694, 0.2274, 0.9093], ["O", 0.8971, 0.7938, 0.7895], ["O", 0.2981, 0.1504, 0.9319], ["O", 0.4811, 0.9776, 0.8883], ["O", 0.0761, 0.7176, 0.9616], ["Hf", 0.0572, 0.3376, 0.7637], ["O", 0.2845, 0.5821, 0.5537], ["O", 0.3645, 0.41, 0.453], ["Pr", 0.5062, 0.1236, 0.7112], ["Pr", 0.7375, 0.9375, 0.7803], ["Pr", 0.984, 0.9575, 0.9202], ["O", 0.473, 0.7463, 0.9543], ["Pr", 0.8256, 0.7454, 0.8512], ["O", 0.5936, 0.4336, 0.8017], ["Hf", 0.4833, 0.9178, 0.5845], ["Pr", 0.2776, 0.0435, 0.5007], ["O", 0.2923, 0.5762, 0.9481], ["O", 0.4823, 0.7827, 0.5417], ["Pr", 0.049, 0.1023, 0.5949], ["O", 0.9015, 0.6061, 0.8968], ["O", 0.7694, 0.7078, 0.4974], ["O", 0.8437, 0.9177, 0.7219], ["O", 0.5978, 0.8184, 0.6198]]}, "structure_after_r2scan": {"lattice_angstrom": [[11.782, 0.0, 0.0], [0.0, 11.782, 0.0], [0.0, 0.0, 34.326]], "sites_fractional": [["Ga", 0.979, 0.9953, 0.4254], ["In", 0.2771, 0.2672, 0.4299], ["Ga", 0.0401, 0.4996, 0.4378], ["In", 0.2062, 0.7393, 0.4326], ["Ga", 0.5201, 0.0185, 0.4243], ["In", 0.7239, 0.2447, 0.4215], ["Ga", 0.461, 0.5066, 0.4287], ["In", 0.7761, 0.7549, 0.4391], ["As", 0.1182, 0.3664, 0.3884], ["As", 0.3866, 0.1274, 0.3849], ["As", 0.1059, 0.8768, 0.3855], ["As", 0.3673, 0.6437, 0.3868], ["As", 0.5942, 0.3868, 0.3859], ["As", 0.8791, 0.132, 0.384], ["As", 0.6202, 0.8592, 0.3909], ["As", 0.8949, 0.6144, 0.3945], ["Ga", 0.9998, 0.25, 0.3426], ["In", 0.2485, 0.998, 0.3436], ["Ga", 0.9952, 0.744, 0.3446], ["In", 0.2471, 0.4992, 0.3442], ["Ga", 0.4997, 0.2529, 0.3418], ["In", 0.7463, 0.994, 0.3445], ["Ga", 0.4998, 0.7495, 0.3439], ["In", 0.7513, 0.5014, 0.3465], ["As", 0.1151, 0.125, 0.3003], ["As", 0.385, 0.375, 0.3003], ["As", 0.1151, 0.625, 0.3003], ["As", 0.385, 0.875, 0.3003], ["As", 0.6151, 0.125, 0.3003], ["As", 0.885, 0.375, 0.3003], ["As", 0.6151, 0.625, 0.3003], ["As", 0.885, 0.875, 0.3003], ["Ga", 0.0, 0.0, 0.2574], ["In", 0.25, 0.25, 0.2574], ["Ga", 0.0, 0.5, 0.2574], ["In", 0.25, 0.75, 0.2574], ["Ga", 0.5, 0.0, 0.2574], ["In", 0.75, 0.25, 0.2574], ["Ga", 0.5, 0.5, 0.2574], ["In", 0.75, 0.75, 0.2574], ["As", 0.1151, 0.375, 0.2145], ["As", 0.385, 0.125, 0.2145], ["As", 0.1151, 0.875, 0.2145], ["As", 0.385, 0.625, 0.2145], ["As", 0.6151, 0.375, 0.2145], ["As", 0.885, 0.125, 0.2145], ["As", 0.6151, 0.875, 0.2145], ["As", 0.885, 0.625, 0.2145], ["Ga", 0.0, 0.25, 0.1716], ["In", 0.25, 0.0, 0.1716], ["Ga", 0.0, 0.75, 0.1716], ["In", 0.25, 0.5, 0.1716], ["Ga", 0.5, 0.25, 0.1716], ["In", 0.75, 0.0, 0.1716], ["Ga", 0.5, 0.75, 0.1716], ["In", 0.75, 0.5, 0.1716], ["As", 0.1151, 0.125, 0.1287], ["As", 0.385, 0.375, 0.1287], ["As", 0.1151, 0.625, 0.1287], ["As", 0.385, 0.875, 0.1287], ["As", 0.6151, 0.125, 0.1287], ["As", 0.885, 0.375, 0.1287], ["As", 0.6151, 0.625, 0.1287], ["As", 0.885, 0.875, 0.1287], ["Ga", 0.0075, 0.9943, 0.087], ["In", 0.251, 0.2485, 0.0832], ["Ga", 0.0025, 0.5017, 0.0842], ["In", 0.254, 0.7481, 0.0847], ["Ga", 0.4958, 0.0002, 0.0822], ["In", 0.7532, 0.2454, 0.0867], ["Ga", 0.4994, 0.5016, 0.0871], ["In", 0.7537, 0.7465, 0.0827], ["As", 0.1161, 0.3782, 0.039], ["As", 0.378, 0.1247, 0.0355], ["As", 0.1415, 0.8988, 0.0428], ["As", 0.3935, 0.6194, 0.0408], ["As", 0.6132, 0.3716, 0.0475], ["As", 0.8917, 0.1206, 0.0463], ["As", 0.6251, 0.883, 0.0375], ["As", 0.8876, 0.6158, 0.0391], ["Ga", 0.9817, 0.2552, 0.001], ["In", 0.2129, 0.0853, 0.9808], ["Ga", 0.0113, 0.7777, 0.0083], ["In", 0.2751, 0.4708, 0.9945], ["Ga", 0.5031, 0.2629, 1.0], ["In", 0.7818, 0.9978, 0.996], ["Ga", 0.5459, 0.7246, 0.9994], ["In", 0.7424, 0.4601, 0.9955], ["Pr", 0.1549, 0.6188, 0.7659], ["Pr", 0.2651, 0.9901, 0.8846], ["O", 0.1172, 0.8154, 0.7545], ["O", 0.4087, 0.745, 0.8105], ["Pr", 0.4763, 0.7806, 0.8713], ["Pr", 0.2137, 0.7663, 0.5504], ["O", 0.0918, 0.6171, 0.8274], ["O", 0.0228, 0.0304, 0.6745], ["O", 0.2687, 0.815, 0.4839], ["Pr", 0.6363, 0.8361, 0.6895], ["O", 0.1774, 0.2818, 0.7477], ["Pr", 0.9749, 0.8395, 0.7025], ["O", 0.8207, 0.0808, 0.5171], ["O", 0.0119, 0.4752, 0.7593], ["O", 0.0649, 0.08, 0.8741], ["O", 0.6851, 0.4185, 0.9358], ["Pr", 0.3907, 0.3633, 0.8128], ["Pr", 0.2297, 0.4264, 0.5079], ["Pr", 0.6203, 0.0806, 0.5127], ["O", 0.1283, 0.9728, 0.5434], ["O", 0.1691, 0.9458, 0.9461], ["O", 0.5866, 0.2632, 0.6197], ["O", 0.0785, 0.2951, 0.8248], ["Pr", 0.1168, 0.6488, 0.895], ["Pr", 0.6642, 0.4569, 0.8616], ["O", 0.8907, 0.8843, 0.449], ["Pr", 0.8134, 0.616, 0.7584], ["Pr", 0.8312, 0.6917, 0.9506], ["O", 0.5323, 0.5825, 0.4679], ["O", 0.2819, 0.7886, 0.8979], ["O", 0.2785, 0.0258, 0.7144], ["O", 0.8623, 0.3303, 0.7987], ["O", 0.4597, 0.9726, 0.4714], ["Pr", 0.6181, 0.3949, 0.6663], ["Pr", 0.6283, 0.4224, 0.5058], ["O", 0.7795, 0.8435, 0.9163], ["O", 0.0687, 0.1818, 0.9647], ["O", 0.7516, 0.1215, 0.7732], ["O", 0.9449, 0.6435, 0.7068], ["O", 0.7495, 0.4542, 0.7224], ["O", 0.7939, 0.566, 0.8245], ["Pr", 0.9469, 0.9281, 0.5141], ["Pr", 0.0342, 0.9093, 0.8098], ["Pr", 0.6864, 0.3122, 0.7664], ["Pr", 0.135, 0.2615, 0.8962], ["O", 0.2013, 0.1172, 0.6247], ["O", 0.6283, 0.1133, 0.4441], ["O", 0.4112, 0.3669, 0.9725], ["O", 0.2264, 0.2308, 0.4868], ["Hf", 0.9355, 0.7844, 0.6054], ["O", 0.3035, 0.2134, 0.855], ["O", 0.9686, 0.2484, 0.5597], ["Pr", 0.3279, 0.8746, 0.7603], ["Pr", 0.6728, 0.9966, 0.8899], ["O", 0.3577, 0.25, 0.6758], ["O", 0.8774, 0.2987, 0.8893], ["O", 0.5233, 0.932, 0.7407], ["Pr", 0.4631, 0.7726, 0.4806], ["Pr", 0.9035, 0.5903, 0.5249], ["O", 0.5892, 0.6206, 0.8845], ["O", 0.3215, 0.4889, 0.7653], ["O", 0.4292, 0.0123, 0.6355], ["Pr", 0.9661, 0.4644, 0.8453], ["O", 0.0717, 0.8045, 0.6385], ["O", 0.6505, 0.0255, 0.6733], ["O", 0.5939, 0.2042, 0.9614], ["O", 0.8313, 0.6628, 0.5839], ["O", 0.426, 0.214, 0.7725], ["Pr", 0.9339, 0.4534, 0.6844], ["Pr", 0.2977, 0.4219, 0.697], ["O", 0.8998, 0.8669, 0.984], ["O", 0.022, 0.4337, 0.4873], ["O", 0.4743, 0.3997, 0.8806], ["O", 0.6386, 0.8531, 0.8425], ["Pr", 0.7707, 0.2958, 0.5864], ["O", 0.4057, 0.0489, 0.5537], ["O", 0.8544, 0.3214, 0.9792], ["Pr", 0.3994, 0.1987, 0.608], ["O", 0.6177, 0.2555, 0.5372], ["O", 0.8413, 0.1429, 0.6268], ["O", 0.6341, 0.2435, 0.7074], ["O", 0.0244, 0.104, 0.7837], ["O", 0.9041, 0.9338, 0.5816], ["O", 0.0125, 0.8248, 0.8726], ["O", 0.6628, 0.2034, 0.8831], ["Pr", 0.233, 0.9405, 0.6524], ["O", 0.7809, 0.4548, 0.5416], ["O", 0.8323, 0.9822, 0.847], ["Pr", 0.4805, 0.6243, 0.7675], ["Pr", 0.4926, 0.5325, 0.9358], ["Pr", 0.2234, 0.1488, 0.7964], ["Hf", 0.3967, 0.5009, 0.5853], ["Pr", 0.8156, 0.111, 0.701], ["O", 0.1486, 0.5951, 0.4594], ["O", 0.3364, 0.7013, 0.7302], ["O", 0.0174, 0.7444, 0.5492], ["O", 0.2343, 0.9602, 0.816], ["O", 0.7793, 0.3248, 0.4701], ["O", 0.1075, 0.4514, 0.8931], ["O", 0.6464, 0.7058, 0.7417], ["O", 0.9497, 0.265, 0.7146], ["Pr", 0.1423, 0.1855, 0.6894], ["Pr", 0.6454, 0.7085, 0.5681], ["O", 0.1262, 0.3927, 0.6724], ["O", 0.5431, 0.5373, 0.5617], ["O", 0.419, 0.481, 0.6422], ["O", 0.8183, 0.8306, 0.6454], ["O", 0.3498, 0.3573, 0.5627], ["Pr", 0.9414, 0.2342, 0.4953], ["Pr", 0.8963, 0.1623, 0.8346], ["O", 0.6516, 0.6193, 0.9796], ["O", 0.0407, 0.0608, 0.4692], ["O", 0.3088, 0.8367, 0.6016], ["O", 0.7913, 0.4144, 0.6384], ["Pr", 0.272, 0.7744, 0.9637], ["Hf", 0.76, 0.2565, 0.9297], ["Pr", 0.7287, 0.988, 0.6133], ["O", 0.8035, 0.0834, 0.9417], ["O", 0.6211, 0.9323, 0.5586], ["Pr", 0.4605, 0.2155, 0.9061], ["O", 0.8682, 0.7979, 0.7899], ["O", 0.2864, 0.1532, 0.9308], ["O", 0.4683, 0.9951, 0.8895], ["O", 0.0634, 0.715, 0.962], ["Hf", 0.0155, 0.3099, 0.767], ["O", 0.2692, 0.574, 0.5546], ["O", 0.3624, 0.4091, 0.4549], ["Pr", 0.479, 0.1114, 0.7094], ["Pr", 0.7066, 0.9325, 0.7821], ["Pr", 0.974, 0.9582, 0.9191], ["O", 0.4693, 0.746, 0.9534], ["Pr", 0.8178, 0.7507, 0.8541], ["O", 0.5661, 0.4442, 0.8005], ["Hf", 0.4576, 0.9104, 0.5885], ["Pr", 0.2669, 0.0412, 0.504], ["O", 0.2865, 0.578, 0.9469], ["O", 0.4528, 0.7771, 0.5438], ["Pr", 0.0187, 0.0965, 0.5984], ["O", 0.9053, 0.6109, 0.8973], ["O", 0.7626, 0.7115, 0.4986], ["O", 0.8041, 0.9197, 0.7217], ["O", 0.5733, 0.8096, 0.621]]}, "definitions": "The barrier for holes is the channel's valence edge less the insulator's, and that for electrons is the insulator's conduction edge less the channel's. By our own rule, the glass's valence edge passes over one filled level for every 20 anions, which in oxides usually puts it 0.2 to 0.7 eV under the highest, and with nitrogen can put it further. Its conduction edge passes over up to as many empty levels that are spread over fewer than ten atoms.", "run_times": ["r²SCAN and HSE06 on the channel's crystal in our DFT code (8 atoms): 279 s on 16 vCPUs (AMD EPYC).", "melt, quench and vibrations of the glass with PET-MAD, 6 runs (97 atoms): 2,466 to 2,612 s each on 4 vCPUs (AMD EPYC).", "r²SCAN relaxation of the glass in our DFT code, 6 runs (97 atoms): 261 to 1,078 s each on 16 vCPUs (AMD EPYC, Intel Xeon).", "levels of the glass in our DFT code, once with HSE06 and twice with dielectric-dependent PBE0, 6 runs (97 atoms): 232 to 570 s each on 16 vCPUs (AMD EPYC, Intel Xeon).", "melt and quench of the insulator on the channel with PET-MAD, 10 runs (230 atoms): 628 to 1,775 s each on 16 vCPUs (AMD EPYC, Intel Xeon).", "r²SCAN relaxation of the stack in our DFT code, 10 runs (230 atoms): 394 to 1,621 s each on 16 vCPUs (AMD EPYC, Intel Xeon)."]}